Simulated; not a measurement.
{"formula": "MgSb", "space_group": "Pbca", "property": "lattice thermal conductivity", "of": {"temperature_K": 600}, "method": {"name": "the phonons' Boltzmann equation with three-phonon, four-phonon and isotope scattering, and wave-like tunnelling between branches, on forces from r²SCAN+rVV10", "program": "The DFT code, phono3py 4.13 and FourPhonon 1.3, with our own scripts for the force constants", "known_error": "In our tests near 300 K, some in PBEsol, crystals that were too anharmonic for this method or had imaginary modes came out at 0.3 to 4 times the measured value."}, "notes": ["Wavevectors q are in the reciprocal axes of the conventional cell.", "The values leave out spin–orbit coupling.", "The remaining notes are on the crystal's structure and ground state.", "Without spin–orbit coupling, a narrow gap in r²SCAN+rVV10 of a compound of Sb, Te, Hg or Tl can be too wide as well as too narrow."], "caution": "Some of these results are doubtful; see the notes after them.", "structure": {"cell": {"a": 6.295, "b": 8.444, "c": 8.501}, "sites": [["Mg", "8c", 0.0302, 0.1227, 0.1439], ["Sb", "8c", 0.1534, 0.5742, 0.9016]], "relaxed_in": "r²SCAN+rVV10", "starting_structure": "a guess, made by putting other elements into another crystal's structure, and relaxing or resizing it with learned potentials"}, "values": {"conductivity_W_per_m_K": null}, "ground_state": {"method": "r²SCAN+rVV10", "program": "dft", "energy_above_hull_meV_per_atom": 44, "magnetic_order": "none"}, "notes_on_the_results": {"notes": ["The conductivity isn't settled, since in displacements as large as thermal motion's at 600 K the cubic forces are 31.9% of the harmonic ones, and we trust force constants of the lattice at rest only up to 30%. Its phonons' widths are on average 4.2% of their frequencies. The fitted force constants give no imaginary phonon.", "The solution itself came to 1.42 W/(m K), as a mean over directions. That and the figures below may be far off, and count as no values. In our tests, crystals that were too anharmonic mostly came out at 0.4 to 0.9 times their measured conductivities, but CuI at 4 times. The force constants were fitted to the forces in 86 randomly displaced supercells, with Born charges found by perturbation theory with r²SCAN.", "By direction, the solution came to 1.75 W/(m K) along a, 1.34 along b and 1.17 along c.", "The heat capacity is 1.45 MJ/(m³ K). In displacements as large as classical thermal motion's, the cubic forces are 32% of the harmonic ones. The strongest bonds set that figure, which says little of a loosely held atom. Over all the modes, most of which carry little heat, the phonons' widths are on average 4.2% of their frequencies. Four-phonon collisions make 16% of the scattering of those that carry the heat.", "Half of the heat is carried by phonons below 30 cm⁻¹, and nine tenths below 85, in a spectrum that reaches 285 and whose widest gap runs from 125 to 147. Half is carried by free paths of over 30 nm, in modes that hold 0.59% of the heat capacity. Half is carried by phonons that are faster than 1.9 km/s, and half by those that live longer than 15 ps. These medians follow whichever modes still carry the heat, so more scattering can raise them.", "By frequency, in steps of 20 cm⁻¹ from zero, the shares of the heat are 25, 43, 14, 7, 6 and 3%, with 2% above 120. By branch, counted from the lowest at each wavevector, the first 6 carry 24, 28, 19, 3, 3 and 1%, and the other 42 together 21%.", "These are the 8 modes with the largest shares of the heat on this mesh of 441 wavevectors, each with its number of equivalent wavevectors, its frequency, speed and lifetime, and their joint share: branch 3 at q = (1/9, 0, 0), ×2, 25 cm⁻¹, 4.0 km/s, 44 ps, 4.3%; branch 3 at q = (0, 1/7, 0), ×2, 24 cm⁻¹, 4.2 km/s, 33 ps, 3.5%; branch 2 at q = (1/9, 1/7, 1/7), ×8, 23 cm⁻¹, 2.2 km/s, 36 ps, 3.2%; branch 2 at q = (0, 1/7, 1/7), ×4, 20 cm⁻¹, 2.4 km/s, 46 ps, 2.6%; branch 2 at q = (0, 0, 1/7), ×2, 15 cm⁻¹, 2.6 km/s, 64 ps, 2.5%; branch 2 at q = (1/9, 0, 0), ×2, 16 cm⁻¹, 2.6 km/s, 55 ps, 2.3%; branch 1 at q = (0, 1/7, 1/7), ×4, 16 cm⁻¹, 2.0 km/s, 54 ps, 2.2%; branch 3 at q = (1/9, 0, 1/7), ×4, 34 cm⁻¹, 3.6 km/s, 16 ps, 2.1%. The modes nearest Γ also stand for the longer waves that the mesh misses, so their shares, and those of the lowest frequencies, depend on the mesh. The four-phonon rates are sampled at random, so the lifetime and share of a mode that is scattered mostly that way can be far off.", "It would be 18% higher without four-phonon scattering, the same with one isotope of each element, and 1% lower by relaxation times, which treat every collision as resisting the flow. Tunnelling between modes gives 10% of it, or 0.14 W/(m K), which is left out of the shares of the heat above. Our own correction for the longest sound waves, which phono3py's mesh samples poorly, gives 14% of the conductivity. In grains of 100 nm, whose walls scatter every phonon, it is 1.02 W/(m K), or 72% as much. That includes 0.14 W/(m K) of tunnelling, which was calculated again with the walls' scattering added to the modes' widths. Of the heat in those grains, tunnelling aside, half is carried below 37 cm⁻¹ and nine tenths below 91, and the lowest three branches carry 60%. With tunnelling, the conductivity within such a grain is 1.27 W/(m K) along a, 0.97 along b and 0.83 along c. Tunnelling isn't calculated again for the mean values without four-phonon scattering and with one isotope of each element, but is held at 0.14 W/(m K).", "By the fitted force constants, the lowest optical mode at Γ is 32 cm⁻¹, moving the atoms mostly along c, with 85% of its kinetic energy on Sb and 15% on Mg; and the lowest mode of the waves that double the cell, at q = (0, 1/2, 0), is 25 cm⁻¹, moving the atoms mostly along c, with 84% of its kinetic energy on Sb and 16% on Mg. Under 40 cm⁻¹ the fit can be off by tens of cm⁻¹, and can hide a weak instability. A mode can be low because its atoms are heavy, so these shares needn't show which atom is held most loosely.", "At 600 K its phonons are strongly damped. Heat then also shifts their frequencies, which is left out, and can change the value by a third or more.", "A separate calculation of its harmonic spectrum, by frozen waves, found no imaginary mode at its own wavevectors."]}, "run_times": {"this_property": ["Drawing of randomly displaced supercells: 2 s on 4 vCPUs (AMD EPYC).", "r²SCAN+rVV10 single point, 90 runs: from 9 s (64 atoms, 3 k-points) to 75 s (80 atoms, 9 k-points) on 16 vCPUs, summing to 46 min.", "r²SCAN DFPT permittivity and Born charges with their ground state (16 atoms, 54 k-points, 250-point k-mesh for the density and further k-points of its own for the field's response): 4.5 min on 16 vCPUs (Intel Xeon).", "phono3py and FourPhonon, phonon Boltzmann transport with three-phonon scattering and randomly sampled four-phonon processes, after a fit of force constants to given forces (16 atoms, 441 three-phonon q-points): 2.6 min on 16 vCPUs (AMD EPYC).", "Together these used 14 vCPU-hours."]}}